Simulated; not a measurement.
{"material": "Bi(0001) on CaF₂(110) (fluorite structure)", "family": "metal films on oxides and halides", "design": {"metal": "Bi(0001)", "substrate": "CaF2(110)"}, "interface": "Bi(0001) on CaF₂(110) (fluorite structure)", "metal_structure": "α-arsenic", "model": "A clean film on a clean face, at 0 K. It is strained to a common cell with at least six of its atoms to a layer, and never to a smaller one or a multiple of that, even where the two lattices match, so it usually meets the face at many different sites. The work of adhesion is the work to part them, or twice the metal's surface energy if that is less. The contact angle follows from it by the Young–Dupré equation.", "method": "r²SCAN+rVV10 with PAW, in the DFT code. The learned potential PET-MAD searched for the face's reconstruction and the film's placing, and DFT relaxed the lowest that it found, with the ceramic's lower half held and the film's outer layers rigid. There is no dipole correction. Each material's crystal, the ceramic's surface energy and the metal's were calculated once beforehand, and aren't among this design's timed runs. The crystals are from the DFT code, and a surface energy whose method isn't given above is from the DFT code.", "check_against_measurements": {"summary": "The work of adhesion was compared with published wetting, mostly read at second hand (Harding 1970, Ogino 1973, Li 1992, Gladkikh 2015, and others). Nearly all is of liquid drops, whose works were divided by 0.78, the median ratio of the liquids' measured tensions to the calculated surface energies. On 46 pairs, changes were 0.73 J/m² off, against 0.84 for predicting none, but changes of substrate alone were no better than predicting none, and Fe, Co and Ni on silica came out about 1 J/m² too low. So the least change is supported only for a change of metal. A single contact angle, fitted to all pairs, does better, at 0.60. Pairs that reacted in the laboratory were left out, though some are allowed here, such as Ti on MgO. The angle was not scored, and the height and the barrier are unchecked. Three pairs that were found later, on Y₂O₃ and BaTiO₃, were missed by 0.4 to 0.6 J/m², and leave those figures nearly as they are. Only 16 of the listed crystals were compared, so the rest are unchecked, as are films of Sb, Bi and compounds.", "properties": {"work of adhesion": {"bar": "missed, with an error in a change of 0.73 J/m² where at most 0.45 was allowed, and 73% of signs right where 80% were needed", "least_change_taken_as_resolved": "0.8 J/m²"}}, "failed": {"a work of adhesion's change between two substrates": "an error in a change of 0.68 J/m², against a bar of 0.45 and 0.60 for predicting no change"}}, "warnings": ["There is no spin–orbit coupling, which weakens the bonds of metallic bismuth, and lowers the conduction edge of a compound of lead or bismuth."], "work_of_adhesion_J_per_m2": 0.26, "work_to_part_J_per_m2": 0.26, "work_to_part_before_sides_relax_J_per_m2": 0.27, "work_to_part_by_PET_MAD_J_per_m2": 0.13, "given_back_as_sides_relax_J_per_m2": {"film": 0.01, "ceramic": 0.0}, "contact_angle_degrees": 100, "metal_surface_energy_J_per_m2": 0.31, "ceramic_surface_energy_mean_of_both_faces_J_per_m2": 0.86, "first_layer_above_highest_ceramic_atom_angstrom": 3.01, "first_layer_to_nearest_ceramic_atom": {"Bi–F": {"least_angstrom": 3.44, "mean_angstrom": 3.54, "film_atoms": 7, "film_atoms_near_the_least": 7, "near_means_within_angstrom": 0.35}, "Bi–Ca": {"least_angstrom": 3.34, "mean_angstrom": 3.57, "film_atoms": 7, "film_atoms_near_the_least": 5, "near_means_within_angstrom": 0.35}}, "in_the_top_angstrom_of_a_cell_of_the_bare_face": "2 F and 1 Ca", "area_angstrom2": 124.5, "film_principal_strains": [0.0269, -0.0218], "angle_as_laid_between_film_shortest_in_plane_bond_and_face_shortest_repeat_degrees": 31.2, "k_mesh": [4, 2, 1], "electron_barrier_with_HSE06_edges_eV": 4.91, "ceramic_HSE06_gap_on_its_mesh_eV": 9.52, "barrier_range_over_the_middle_atoms_eV": 0.2, "barrier_definition": "The bulk's HSE06 conduction edge, lined up on the electrostatic potential at the slab's middle atoms, less the slab's r²SCAN+rVV10 Fermi level. The range is the span of those atoms' line-ups. That span is between single sites of a thin, relaxed slab, and isn't the mean's error. In 173 test designs the innermost atoms alone moved the mean by at most about 0.25 eV.", "crystals": ["Bi is indexed in R-3m, with a = 4.521 Å, c = 12.034 Å, as DFT relaxed it. It started from the Crystallography Open Database's entry 9009658, which PET-MAD relaxed first."], "structure_relaxed_by_PET_MAD": {"cell_angstrom": [[-7.66, 0.0, 0.0], [-3.83, -16.248, 0.0], [0.0, 0.0, 31.734]], "elements": ["F", "F", "F", "F", "F", "F", "F", "F", "F", "F", "F", "F", "Ca", "Ca", "Ca", "Ca", "Ca", "Ca", "F", "F", "F", "F", "F", "F", "F", "F", "F", "F", "F", "F", "Ca", "Ca", "Ca", "Ca", "Ca", "Ca", "F", "F", "F", "F", "F", "F", "F", "F", "F", "F", "F", "F", "Ca", "Ca", "Ca", "Ca", "Ca", "Ca", "F", "F", "F", "F", "F", "F", "F", "F", "F", "F", "F", "F", "Ca", "Ca", "Ca", "Ca", "Ca", "Ca", "F", "F", "F", "F", "F", "F", "F", "F", "F", "F", "F", "F", "Ca", "Ca", "Ca", "Ca", "Ca", "Ca", "Bi", "Bi", "Bi", "Bi", "Bi", "Bi", "Bi", "Bi", "Bi", "Bi", "Bi", "Bi", "Bi", "Bi", "Bi", "Bi", "Bi", "Bi", "Bi", "Bi", "Bi", "Bi", "Bi", "Bi", "Bi", "Bi", "Bi", "Bi", "Bi", "Bi", "Bi", "Bi", "Bi", "Bi", "Bi", "Bi", "Bi", "Bi", "Bi", "Bi", "Bi", "Bi"], "positions_angstrom": [[-5.745, -6.705, 5.501], [-5.745, -1.289, 5.501], [-1.915, -6.705, 5.501], [-1.915, -1.289, 5.501], [-5.745, -12.121, 5.501], [-9.575, -12.121, 5.501], [-5.745, -9.538, 5.5], [-5.745, -4.122, 5.5], [-9.575, -9.538, 5.5], [-1.915, -4.122, 5.5], [-5.745, -14.954, 5.5], [-9.575, -14.954, 5.5], [-7.66, -10.83, 5.657], [-7.66, -5.414, 5.657], [-3.83, -10.83, 5.657], [-3.83, -5.414, 5.657], [-7.66, -16.246, 5.657], [-3.83, -16.246, 5.657], [-7.66, -9.47, 7.443], [-7.66, -4.054, 7.443], [-3.83, -9.47, 7.443], [-3.83, -4.054, 7.443], [-7.66, -14.886, 7.443], [-3.83, -14.886, 7.443], [-7.66, -6.774, 7.443], [-7.66, -1.358, 7.443], [-3.83, -6.774, 7.443], [-3.83, -1.358, 7.443], [-7.66, -12.19, 7.443], [-3.83, -12.19, 7.443], [-5.745, -8.123, 7.361], [-5.745, -2.706, 7.361], [-1.915, -8.123, 7.361], [-1.915, -2.706, 7.361], [-5.745, -13.539, 7.361], [-9.574, -13.539, 7.361], [-5.745, -6.77, 9.341], [-5.745, -1.354, 9.341], [-1.915, -6.77, 9.341], [-1.915, -1.354, 9.341], [-5.745, -12.186, 9.341], [-9.574, -12.186, 9.341], [-5.745, -9.478, 9.341], [-5.745, -4.062, 9.341], [-9.574, -9.478, 9.341], [-1.915, -4.062, 9.341], [-5.745, -14.894, 9.341], [-9.574, -14.894, 9.341], [-7.66, -10.832, 9.342], [-7.66, -5.416, 9.342], [-3.83, -10.832, 9.342], [-3.83, -5.416, 9.342], [-3.83, 0.0, 9.342], [0.0, 0.0, 9.342], [-7.661, -9.471, 11.263], [-7.663, -4.053, 11.262], [-3.828, -9.474, 11.261], [-3.83, -4.059, 11.264], [-7.661, -14.889, 11.265], [-3.83, -14.887, 11.26], [-7.66, -6.781, 11.26], [-7.663, -1.365, 11.261], [-3.831, -6.778, 11.265], [-3.831, -1.36, 11.263], [-7.658, -12.195, 11.26], [-3.83, -12.198, 11.261], [-5.745, -8.126, 11.336], [-5.746, -2.71, 11.335], [-1.916, -8.125, 11.336], [-1.919, -2.71, 11.336], [-5.746, -13.544, 11.335], [-9.574, -13.543, 11.336], [-5.745, -6.722, 13.244], [-5.74, -1.304, 13.237], [-1.919, -6.721, 13.243], [-1.926, -1.304, 13.246], [-5.749, -12.138, 13.246], [-9.566, -12.138, 13.242], [-5.736, -9.538, 13.236], [-5.741, -4.121, 13.235], [-9.582, -9.539, 13.244], [-1.927, -4.12, 13.246], [-5.748, -14.953, 13.239], [-9.579, -14.952, 13.244], [-7.659, -10.832, 13.048], [-7.662, -5.418, 13.045], [-3.829, -10.842, 13.044], [-3.836, -5.421, 13.051], [-7.666, -16.249, 13.05], [-3.833, -16.253, 13.045], [-11.318, -7.496, 16.349], [-7.496, -5.161, 16.483], [-11.302, -2.834, 16.312], [-11.336, -12.13, 16.416], [-15.165, -9.793, 16.439], [-11.332, -16.761, 16.475], [-15.154, -14.413, 16.351], [-12.565, -9.783, 17.987], [-8.781, -7.492, 18.007], [-12.518, -5.151, 17.958], [-12.609, -14.423, 17.999], [-8.754, -12.134, 17.993], [-8.782, -2.834, 18.004], [-16.353, -16.763, 17.949], [-13.664, -7.497, 20.61], [-9.834, -5.176, 20.61], [-6.005, -2.854, 20.61], [-13.664, -12.139, 20.61], [-9.834, -9.818, 20.61], [-13.664, -16.782, 20.61], [-9.834, -14.46, 20.61], [-11.111, -7.497, 22.222], [-7.281, -5.176, 22.222], [-11.111, -2.854, 22.222], [-11.111, -12.139, 22.222], [-14.941, -9.818, 22.222], [-11.111, -16.782, 22.222], [-14.941, -14.46, 22.222], [-12.388, -9.818, 24.621], [-8.558, -7.497, 24.621], [-12.388, -5.176, 24.621], [-12.388, -14.46, 24.621], [-8.558, -12.139, 24.621], [-8.558, -2.854, 24.621], [-16.218, -16.782, 24.621], [-13.664, -7.497, 26.234], [-9.834, -5.176, 26.234], [-6.005, -2.854, 26.234], [-13.664, -12.139, 26.234], [-9.834, -9.818, 26.234], [-13.664, -16.782, 26.234], [-9.834, -14.46, 26.234]]}, "structure_relaxed_by_DFT": {"cell_angstrom": [[-7.66, 0.0, 0.0], [-3.83, -16.248, 0.0], [0.0, 0.0, 31.734]], "elements": ["F", "F", "F", "F", "F", "F", "F", "F", "F", "F", "F", "F", "Ca", "Ca", "Ca", "Ca", "Ca", "Ca", "F", "F", "F", "F", "F", "F", "F", "F", "F", "F", "F", "F", "Ca", "Ca", "Ca", "Ca", "Ca", "Ca", "F", "F", "F", "F", "F", "F", "F", "F", "F", "F", "F", "F", "Ca", "Ca", "Ca", "Ca", "Ca", "Ca", "F", "F", "F", "F", "F", "F", "F", "F", "F", "F", "F", "F", "Ca", "Ca", "Ca", "Ca", "Ca", "Ca", "F", "F", "F", "F", "F", "F", "F", "F", "F", "F", "F", "F", "Ca", "Ca", "Ca", "Ca", "Ca", "Ca", "Bi", "Bi", "Bi", "Bi", "Bi", "Bi", "Bi", "Bi", "Bi", "Bi", "Bi", "Bi", "Bi", "Bi", "Bi", "Bi", "Bi", "Bi", "Bi", "Bi", "Bi", "Bi", "Bi", "Bi", "Bi", "Bi", "Bi", "Bi", "Bi", "Bi", "Bi", "Bi", "Bi", "Bi", "Bi", "Bi", "Bi", "Bi", "Bi", "Bi", "Bi", "Bi"], "positions_angstrom": [[-5.745, -6.705, 5.501], [-5.745, -1.289, 5.501], [-1.915, -6.705, 5.501], [-1.915, -1.289, 5.501], [-5.745, -12.121, 5.501], [-9.575, -12.121, 5.501], [-5.745, -9.538, 5.5], [-5.745, -4.122, 5.5], [-9.575, -9.538, 5.5], [-1.915, -4.122, 5.5], [-5.745, -14.954, 5.5], [-9.575, -14.954, 5.5], [-7.66, -10.83, 5.657], [-7.66, -5.414, 5.657], [-3.83, -10.83, 5.657], [-3.83, -5.414, 5.657], [-7.66, -16.246, 5.657], [-3.83, -16.246, 5.657], [-7.66, -9.47, 7.443], [-7.66, -4.054, 7.443], [-3.83, -9.47, 7.443], [-3.83, -4.054, 7.443], [-7.66, -14.886, 7.443], [-3.83, -14.886, 7.443], [-7.66, -6.774, 7.443], [-7.66, -1.358, 7.443], [-3.83, -6.774, 7.443], [-3.83, -1.358, 7.443], [-7.66, -12.19, 7.443], [-3.83, -12.19, 7.443], [-5.745, -8.123, 7.361], [-5.745, -2.706, 7.361], [-1.915, -8.123, 7.361], [-1.915, -2.706, 7.361], [-5.745, -13.539, 7.361], [-9.574, -13.539, 7.361], [-5.745, -6.77, 9.341], [-5.745, -1.354, 9.341], [-1.915, -6.77, 9.341], [-1.915, -1.354, 9.341], [-5.745, -12.186, 9.341], [-9.574, -12.186, 9.341], [-5.745, -9.478, 9.341], [-5.745, -4.062, 9.341], [-9.574, -9.478, 9.341], [-1.915, -4.062, 9.341], [-5.745, -14.894, 9.341], [-9.574, -14.894, 9.341], [-7.66, -10.832, 9.342], [-7.66, -5.416, 9.342], [-3.83, -10.832, 9.342], [-3.83, -5.416, 9.342], [-3.83, 0.0, 9.342], [0.0, 0.0, 9.342], [-7.666, -9.472, 11.242], [-7.666, -4.051, 11.237], [-3.829, -9.468, 11.234], [-3.831, -4.057, 11.241], [-7.664, -14.891, 11.244], [-3.831, -14.882, 11.232], [-7.662, -6.782, 11.233], [-7.666, -1.364, 11.239], [-3.833, -6.774, 11.244], [-3.83, -1.361, 11.239], [-7.659, -12.197, 11.232], [-3.836, -12.191, 11.243], [-5.746, -8.124, 11.319], [-5.746, -2.708, 11.319], [-1.92, -8.125, 11.322], [-1.921, -2.708, 11.323], [-5.748, -13.54, 11.321], [-9.576, -13.541, 11.32], [-5.749, -6.715, 13.19], [-5.738, -1.3, 13.181], [-1.922, -6.711, 13.188], [-1.934, -1.302, 13.203], [-5.76, -12.133, 13.199], [-9.568, -12.128, 13.176], [-5.736, -9.534, 13.177], [-5.742, -4.116, 13.184], [-9.593, -9.53, 13.202], [-1.931, -4.116, 13.2], [-5.746, -14.954, 13.182], [-9.583, -14.949, 13.194], [-7.667, -10.837, 13.021], [-7.666, -5.418, 13.012], [-3.838, -10.828, 13.025], [-3.843, -5.414, 13.034], [-7.671, -16.252, 13.032], [-3.837, -16.246, 13.015], [-11.21, -7.538, 16.107], [-7.408, -5.161, 16.334], [-11.201, -2.832, 16.058], [-11.228, -12.174, 16.236], [-15.062, -9.778, 16.275], [-11.236, -16.787, 16.322], [-15.048, -14.398, 16.154], [-12.448, -9.804, 17.81], [-8.707, -7.492, 17.846], [-12.39, -5.164, 17.745], [-12.519, -14.446, 17.846], [-8.646, -12.134, 17.831], [-8.725, -2.844, 17.841], [-16.236, -16.776, 17.766], [-13.656, -7.489, 20.286], [-9.827, -5.168, 20.286], [-5.997, -2.847, 20.286], [-13.656, -12.132, 20.286], [-9.827, -9.81, 20.286], [-13.656, -16.774, 20.286], [-9.827, -14.453, 20.286], [-11.103, -7.489, 21.899], [-7.273, -5.168, 21.899], [-11.103, -2.847, 21.899], [-11.103, -12.132, 21.899], [-14.933, -9.81, 21.899], [-11.103, -16.774, 21.899], [-14.933, -14.453, 21.899], [-12.38, -9.81, 24.297], [-8.55, -7.489, 24.297], [-12.38, -5.168, 24.297], [-12.38, -14.453, 24.297], [-8.55, -12.132, 24.297], [-8.55, -2.847, 24.297], [-16.21, -16.774, 24.297], [-13.656, -7.489, 25.91], [-9.827, -5.168, 25.91], [-5.997, -2.847, 25.91], [-13.656, -12.132, 25.91], [-9.827, -9.81, 25.91], [-13.656, -16.774, 25.91], [-9.827, -14.453, 25.91]]}, "run_times": ["search of a film's placings with PET-MAD (132 atoms): 102 s on 16 vCPUs (AMD EPYC).", "r²SCAN+rVV10 relaxation of a slab, 5 runs (42 to 132 atoms): 58 to 426 s each on 16 vCPUs (AMD EPYC).", "r²SCAN+rVV10 relaxation of a joined cell (132 atoms): 259 s on 32 vCPUs (AMD EPYC).", "r²SCAN+rVV10 relaxation of a bare slab, 2 runs (90 atoms): 127 to 129 s each on 16 vCPUs (AMD EPYC, Intel Xeon).", "r²SCAN+rVV10 relaxation of a bare film in the DFT code, 2 runs (42 atoms): 74 to 238 s each on 16 vCPUs (AMD EPYC).", "r²SCAN+rVV10 single point of a crystal (3 atoms): 4 s on 16 vCPUs (Intel Xeon).", "HSE06 single point of a crystal (3 atoms): 6 s on 16 vCPUs (AMD EPYC).", "r²SCAN+rVV10 single point of a joined cell (132 atoms): 82 s on 32 vCPUs (Intel Xeon)."]}